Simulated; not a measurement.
{"material": "amorphous Sr₀.₆Sc₀.₄O₁.₂ on 4H-SiC", "family": "amorphous insulators on GaN and silicon carbide", "design": {"channel": "4H-SiC", "host": "Sr", "guest": "Sc", "share": 0.4, "nitrogen": 0}, "what": "one periodic stack of amorphous Sr₀.₆Sc₀.₄O₁.₂ and 4H-SiC(0001), with two interfaces", "formula": "Sc18Sr27C120H24O66Si120", "method": "Quenched from the melt with the learned potential PET-MAD, and partly relaxed in r²SCAN with the channel's inner planes held. The barriers use this stack's line-up, HSE06 edges for the channel, and dielectric-dependent PBE0 edges for the vibrating glass. The channel is two mirrored halves, whose backs are capped with hydrogen and face each other across a gap.", "check_against_measurements": {"summary": "Barriers for holes were compared with 18 photoemission values from three groups, mostly of simple oxides on GaN. A change of insulator within one group's values was 0.63 eV off, against 1.03 eV for predicting no change, but among the metal oxides alone it was hardly better than predicting no change. Barriers for electrons failed the same check (1.6 eV off, no better than no change), and oxynitrides, the interface's own dipole and the other properties are unchecked.", "properties": {"barrier for holes": {"bar": "missed, with an error in a change of 0.63 eV, where 0.5 was allowed and predicting no change gives 1.03", "least_change_taken_as_resolved": "0.65 eV"}}, "failed": {"barrier for electrons": "an error in a change of 1.63 eV, against a bar of 0.50 and 1.60 for predicting no change"}}, "known_limit": "Against 12 measured cases on GaN and SiC, ten of this method's conduction edges were within about 0.8 eV, as often high as low. MgO's was about 3 eV too low, and that of an oxide of Al and Ti 1.5 eV too high. So a change in the barrier for electrons between insulators was no better than predicting none.", "caveats": ["By our own rule, a cell is partly crystallised if its cations' strongest Bragg peak is over half a perfect crystal's. Glassy ones have 0.15 to 0.4 of it, and some lie between.", "The hybrid's gaps of these glasses can miss those of real films by about 2 eV either way. Silica's is 9.9 eV against a measured 8.9 (Afanas'ev and Stesmans, 2000), and MgO's barriers on GaN are 2.3 eV for holes and 0.1 for electrons, against a measured 1.2 and 2.8 (Supardan and colleagues, 2019)."], "quench_ps": 13.8, "partly_crystallised": false, "strongest_bragg_peak_of_the_cations": 0.166, "barriers_ev": {"electrons": 0.169, "holes": 1.632}, "r2scan_gap_at_one_k_point_ev": 1.47, "largest_force_left_ev_angstrom": 0.111, "structure_from_learned_potential": {"lattice_angstrom": [[9.228, 5.328, 0.0], [-9.228, 5.328, 0.0], [0.0, 0.0, 50.483]], "sites_fractional": [["Si", 0.9993, 0.5047, 0.5433], ["Si", 0.1639, 0.8346, 0.5433], ["Si", 0.9942, 0.9992, 0.5418], ["Si", 0.1644, 0.3371, 0.5446], ["Si", 0.3304, 0.6661, 0.5448], ["Si", 0.3319, 0.1666, 0.5369], ["Si", 0.4943, 0.4937, 0.5441], ["Si", 0.6617, 0.8335, 0.5446], ["Si", 0.5021, 0.0034, 0.5435], ["Si", 0.6735, 0.3371, 0.543], ["Si", 0.8326, 0.6689, 0.5427], ["Si", 0.836, 0.1699, 0.5438], ["C", 0.1668, 0.6698, 0.5309], ["C", 0.3326, 0.9991, 0.5304], ["C", 0.1645, 0.1691, 0.5308], ["C", 0.3312, 0.4997, 0.5312], ["C", 0.4969, 0.8337, 0.5312], ["C", 0.5018, 0.3324, 0.5301], ["C", 0.6624, 0.6656, 0.5318], ["C", 0.8289, 0.9998, 0.5304], ["C", 0.6688, 0.1684, 0.5307], ["C", 0.8339, 0.5037, 0.5298], ["C", 0.9992, 0.8351, 0.5299], ["C", 0.9999, 0.3363, 0.5308], ["Si", 0.1667, 0.667, 0.4934], ["Si", 0.3334, 0.999, 0.4925], ["Si", 0.1659, 0.1676, 0.4926], ["Si", 0.3327, 0.5004, 0.4937], ["Si", 0.4995, 0.8331, 0.4936], ["Si", 0.5011, 0.3339, 0.4924], ["Si", 0.6655, 0.6667, 0.4937], ["Si", 0.8316, 0.9995, 0.4932], ["Si", 0.6676, 0.1669, 0.4933], ["Si", 0.8337, 0.5006, 0.4929], ["Si", 0.9995, 0.8329, 0.4928], ["Si", 0.0, 0.3342, 0.4934], ["C", 0.1667, 0.5, 0.4806], ["C", 0.3333, 0.8333, 0.4806], ["C", 0.1667, 1.0, 0.4806], ["C", 0.3333, 0.3333, 0.4806], ["C", 0.5, 0.6667, 0.4806], ["C", 0.5, 0.1667, 0.4806], ["C", 0.6667, 0.5, 0.4806], ["C", 0.8333, 0.8333, 0.4806], ["C", 0.6667, 1.0, 0.4806], ["C", 0.8333, 0.3333, 0.4806], ["C", 0.0, 0.6667, 0.4806], ["C", 0.0, 0.1667, 0.4806], ["Si", 0.1667, 0.5, 0.4431], ["Si", 0.3333, 0.8333, 0.4431], ["Si", 0.1667, 1.0, 0.4431], ["Si", 0.3333, 0.3333, 0.4431], ["Si", 0.5, 0.6667, 0.4431], ["Si", 0.5, 0.1667, 0.4431], ["Si", 0.6667, 0.5, 0.4431], ["Si", 0.8333, 0.8333, 0.4431], ["Si", 0.6667, 1.0, 0.4431], ["Si", 0.8333, 0.3333, 0.4431], ["Si", 0.0, 0.6667, 0.4431], ["Si", 0.0, 0.1667, 0.4431], ["C", 0.1667, 0.6667, 0.4306], ["C", 0.3333, 0.0, 0.4306], ["C", 0.1667, 0.1667, 0.4306], ["C", 0.3333, 0.5, 0.4306], ["C", 0.5, 0.8333, 0.4306], ["C", 0.5, 0.3333, 0.4306], ["C", 0.6667, 0.6667, 0.4306], ["C", 0.8333, 0.0, 0.4306], ["C", 0.6667, 0.1667, 0.4306], ["C", 0.8333, 0.5, 0.4306], ["C", 0.0, 0.8333, 0.4306], ["C", 0.0, 0.3333, 0.4306], ["Si", 0.1667, 0.6667, 0.3932], ["Si", 0.3333, 0.0, 0.3932], ["Si", 0.1667, 0.1667, 0.3932], ["Si", 0.3333, 0.5, 0.3932], ["Si", 0.5, 0.8333, 0.3932], ["Si", 0.5, 0.3333, 0.3932], ["Si", 0.6667, 0.6667, 0.3932], ["Si", 0.8333, 0.0, 0.3932], ["Si", 0.6667, 0.1667, 0.3932], ["Si", 0.8333, 0.5, 0.3932], ["Si", 0.0, 0.8333, 0.3932], ["Si", 0.0, 0.3333, 0.3932], ["C", 1.0, 0.5, 0.3809], ["C", 0.1667, 0.8333, 0.3809], ["C", 0.0, 0.0, 0.3809], ["C", 0.1667, 0.3333, 0.3809], ["C", 0.3333, 0.6667, 0.3809], ["C", 0.3333, 0.1667, 0.3809], ["C", 0.5, 0.5, 0.3809], ["C", 0.6667, 0.8333, 0.3809], ["C", 0.5, 1.0, 0.3809], ["C", 0.6667, 0.3333, 0.3809], ["C", 0.8333, 0.6667, 0.3809], ["C", 0.8333, 0.1667, 0.3809], ["Si", 1.0, 0.5, 0.3433], ["Si", 0.1667, 0.8333, 0.3433], ["Si", 0.0, 0.0, 0.3433], ["Si", 0.1667, 0.3333, 0.3433], ["Si", 0.3333, 0.6667, 0.3433], ["Si", 0.3333, 0.1667, 0.3433], ["Si", 0.5, 0.5, 0.3433], ["Si", 0.6667, 0.8333, 0.3433], ["Si", 0.5, 1.0, 0.3433], ["Si", 0.6667, 0.3333, 0.3433], ["Si", 0.8333, 0.6667, 0.3433], ["Si", 0.8333, 0.1667, 0.3433], ["C", 0.1667, 0.6667, 0.3308], ["C", 0.3333, 0.0, 0.3308], ["C", 0.1667, 0.1667, 0.3308], ["C", 0.3333, 0.5, 0.3308], ["C", 0.5, 0.8333, 0.3308], ["C", 0.5, 0.3333, 0.3308], ["C", 0.6667, 0.6667, 0.3308], ["C", 0.8333, 0.0, 0.3308], ["C", 0.6667, 0.1667, 0.3308], ["C", 0.8333, 0.5, 0.3308], ["C", 0.0, 0.8333, 0.3308], ["C", 0.0, 0.3333, 0.3308], ["H", 0.1667, 0.6667, 0.3097], ["H", 0.3333, 0.0, 0.3097], ["H", 0.1667, 0.1667, 0.3097], ["H", 0.3333, 0.5, 0.3097], ["H", 0.5, 0.8333, 0.3097], ["H", 0.5, 0.3333, 0.3097], ["H", 0.6667, 0.6667, 0.3097], ["H", 0.8333, 0.0, 0.3097], ["H", 0.6667, 0.1667, 0.3097], ["H", 0.8333, 0.5, 0.3097], ["H", 0.0, 0.8333, 0.3097], ["H", 0.0, 0.3333, 0.3097], ["Si", 0.9989, 0.5028, 1.0], ["Si", 0.1662, 0.8332, 0.9989], ["Si", 0.0004, 0.9992, 0.9994], ["Si", 0.1678, 0.3364, 0.9999], ["Si", 0.3322, 0.6673, 0.9974], ["Si", 0.3324, 0.1697, 0.0004], ["Si", 0.5016, 0.5079, 0.9981], ["Si", 0.6678, 0.8377, 0.0071], ["Si", 0.5021, 0.0048, 0.9995], ["Si", 0.6674, 0.3368, 0.9981], ["Si", 0.8374, 0.6712, 0.0004], ["Si", 0.8358, 0.1736, 0.9999], ["C", 0.1677, 0.6687, 0.012], ["C", 0.3343, 0.0019, 0.0121], ["C", 0.165, 0.1673, 0.0125], ["C", 0.335, 0.5038, 0.0119], ["C", 0.4992, 0.8359, 0.0119], ["C", 0.5015, 0.3386, 0.0112], ["C", 0.6691, 0.6705, 0.0127], ["C", 0.8357, 0.0051, 0.0127], ["C", 0.6676, 0.1706, 0.0119], ["C", 0.8315, 0.5018, 0.0125], ["C", 0.0021, 0.8359, 0.0126], ["C", 0.0011, 0.3367, 0.0127], ["Si", 0.1668, 0.6666, 0.0493], ["Si", 0.3333, 0.0003, 0.0496], ["Si", 0.1665, 0.1667, 0.0497], ["Si", 0.3332, 0.5004, 0.0492], ["Si", 0.4986, 0.8334, 0.0502], ["Si", 0.5003, 0.3344, 0.0491], ["Si", 0.6667, 0.6662, 0.0505], ["Si", 0.8346, 0.0016, 0.0506], ["Si", 0.6668, 0.1681, 0.0495], ["Si", 0.833, 0.5, 0.0497], ["Si", 0.0011, 0.8338, 0.0498], ["Si", 0.0004, 0.3344, 0.0498], ["C", 0.1667, 0.5, 0.0622], ["C", 0.3333, 0.8333, 0.0622], ["C", 0.1667, 1.0, 0.0622], ["C", 0.3333, 0.3333, 0.0622], ["C", 0.5, 0.6667, 0.0622], ["C", 0.5, 0.1667, 0.0622], ["C", 0.6667, 0.5, 0.0622], ["C", 0.8333, 0.8333, 0.0622], ["C", 0.6667, 1.0, 0.0622], ["C", 0.8333, 0.3333, 0.0622], ["C", 0.0, 0.6667, 0.0622], ["C", 0.0, 0.1667, 0.0622], ["Si", 0.1667, 0.5, 0.0998], ["Si", 0.3333, 0.8333, 0.0998], ["Si", 0.1667, 1.0, 0.0998], ["Si", 0.3333, 0.3333, 0.0998], ["Si", 0.5, 0.6667, 0.0998], ["Si", 0.5, 0.1667, 0.0998], ["Si", 0.6667, 0.5, 0.0998], ["Si", 0.8333, 0.8333, 0.0998], ["Si", 0.6667, 1.0, 0.0998], ["Si", 0.8333, 0.3333, 0.0998], ["Si", 0.0, 0.6667, 0.0998], ["Si", 0.0, 0.1667, 0.0998], ["C", 0.1667, 0.6667, 0.1122], ["C", 0.3333, 0.0, 0.1122], ["C", 0.1667, 0.1667, 0.1122], ["C", 0.3333, 0.5, 0.1122], ["C", 0.5, 0.8333, 0.1122], ["C", 0.5, 0.3333, 0.1122], ["C", 0.6667, 0.6667, 0.1122], ["C", 0.8333, 0.0, 0.1122], ["C", 0.6667, 0.1667, 0.1122], ["C", 0.8333, 0.5, 0.1122], ["C", 0.0, 0.8333, 0.1122], ["C", 0.0, 0.3333, 0.1122], ["Si", 0.1667, 0.6667, 0.1496], ["Si", 0.3333, 0.0, 0.1496], ["Si", 0.1667, 0.1667, 0.1496], ["Si", 0.3333, 0.5, 0.1496], ["Si", 0.5, 0.8333, 0.1496], ["Si", 0.5, 0.3333, 0.1496], ["Si", 0.6667, 0.6667, 0.1496], ["Si", 0.8333, 0.0, 0.1496], ["Si", 0.6667, 0.1667, 0.1496], ["Si", 0.8333, 0.5, 0.1496], ["Si", 0.0, 0.8333, 0.1496], ["Si", 0.0, 0.3333, 0.1496], ["C", 1.0, 0.5, 0.162], ["C", 0.1667, 0.8333, 0.162], ["C", 0.0, 0.0, 0.162], ["C", 0.1667, 0.3333, 0.162], ["C", 0.3333, 0.6667, 0.162], ["C", 0.3333, 0.1667, 0.162], ["C", 0.5, 0.5, 0.162], ["C", 0.6667, 0.8333, 0.162], ["C", 0.5, 1.0, 0.162], ["C", 0.6667, 0.3333, 0.162], ["C", 0.8333, 0.6667, 0.162], ["C", 0.8333, 0.1667, 0.162], ["Si", 1.0, 0.5, 0.1995], ["Si", 0.1667, 0.8333, 0.1995], ["Si", 0.0, 0.0, 0.1995], ["Si", 0.1667, 0.3333, 0.1995], ["Si", 0.3333, 0.6667, 0.1995], ["Si", 0.3333, 0.1667, 0.1995], ["Si", 0.5, 0.5, 0.1995], ["Si", 0.6667, 0.8333, 0.1995], ["Si", 0.5, 1.0, 0.1995], ["Si", 0.6667, 0.3333, 0.1995], ["Si", 0.8333, 0.6667, 0.1995], ["Si", 0.8333, 0.1667, 0.1995], ["C", 0.1667, 0.6667, 0.212], ["C", 0.3333, 0.0, 0.212], ["C", 0.1667, 0.1667, 0.212], ["C", 0.3333, 0.5, 0.212], ["C", 0.5, 0.8333, 0.212], ["C", 0.5, 0.3333, 0.212], ["C", 0.6667, 0.6667, 0.212], ["C", 0.8333, 0.0, 0.212], ["C", 0.6667, 0.1667, 0.212], ["C", 0.8333, 0.5, 0.212], ["C", 0.0, 0.8333, 0.212], ["C", 0.0, 0.3333, 0.212], ["H", 0.1667, 0.6667, 0.2332], ["H", 0.3333, 0.0, 0.2332], ["H", 0.1667, 0.1667, 0.2332], ["H", 0.3333, 0.5, 0.2332], ["H", 0.5, 0.8333, 0.2332], ["H", 0.5, 0.3333, 0.2332], ["H", 0.6667, 0.6667, 0.2332], ["H", 0.8333, 0.0, 0.2332], ["H", 0.6667, 0.1667, 0.2332], ["H", 0.8333, 0.5, 0.2332], ["H", 0.0, 0.8333, 0.2332], ["H", 0.0, 0.3333, 0.2332], ["O", 0.3215, 0.6563, 0.577], ["Sr", 0.4587, 0.2729, 0.7121], ["O", 0.8437, 0.1677, 0.5763], ["Sr", 0.5085, 0.6295, 0.6069], ["O", 0.3783, 0.2828, 0.6611], ["Sc", 0.1209, 0.478, 0.6042], ["O", 0.9343, 0.752, 0.8647], ["O", 0.9023, 0.1366, 0.7542], ["O", 0.8412, 0.1721, 0.9678], ["O", 0.9915, 0.5277, 0.739], ["O", 0.5044, 0.0142, 0.5757], ["O", 0.1438, 0.061, 0.6171], ["Sr", 0.1236, 0.8756, 0.7092], ["O", 0.2491, 0.9169, 0.6543], ["O", 0.1664, 0.8504, 0.5757], ["O", 0.6115, 0.6921, 0.7536], ["Sr", 0.8148, 0.3078, 0.7642], ["Sr", 0.8595, 0.8859, 0.7572], ["O", 0.9578, 0.2577, 0.8457], ["O", 0.7074, 0.9452, 0.6927], ["O", 0.3371, 0.6737, 0.9659], ["Sr", 0.4017, 0.9348, 0.7513], ["O", 0.022, 0.4125, 0.7981], ["O", 0.7161, 0.2082, 0.8083], ["O", 0.8226, 0.8343, 0.8036], ["Sr", 0.1978, 0.9379, 0.8616], ["O", 0.4411, 0.039, 0.8476], ["O", 0.2721, 0.6191, 0.6291], ["Sc", 0.8411, 0.5667, 0.8862], ["O", 0.4004, 0.0981, 0.7854], ["O", 0.8343, 0.017, 0.6236], ["O", 0.9246, 0.7223, 0.6262], ["O", 0.6851, 0.3489, 0.5749], ["Sr", 0.1639, 0.3494, 0.7666], ["Sc", 0.21, 0.0783, 0.6547], ["Sr", 0.8263, 0.2548, 0.6506], ["O", 0.5022, 0.006, 0.967], ["O", 0.5176, 0.531, 0.9665], ["Sr", 0.9523, 0.1616, 0.7068], ["O", 0.5124, 0.8875, 0.792], ["Sc", 0.6845, 0.0185, 0.5992], ["Sr", 0.6764, 0.1431, 0.933], ["O", 0.8467, 0.681, 0.5749], ["O", 0.8368, 0.6758, 0.9683], ["O", 0.7563, 0.4054, 0.8606], ["Sr", 0.2635, 0.4525, 0.6644], ["Sr", 0.4956, 0.2416, 0.8728], ["O", 0.947, 0.5231, 0.9139], ["Sr", 0.8663, 0.084, 0.8071], ["Sr", 0.7215, 0.769, 0.9406], ["Sr", 0.217, 0.3441, 0.8303], ["O", 0.5767, 0.0477, 0.6287], ["O", 0.6755, 0.3378, 0.9654], ["Sr", 0.6221, 0.4943, 0.7793], ["Sr", 0.5346, 0.7049, 0.7081], ["O", 0.217, 0.3883, 0.7171], ["O", 0.7089, 0.5578, 0.9157], ["Sc", 0.828, 0.5203, 0.6016], ["O", 0.2996, 0.6601, 0.7539], ["O", 0.2981, 0.694, 0.6932], ["O", 0.1689, 0.8391, 0.9668], ["O", 0.5573, 0.6082, 0.6646], ["Sc", 0.5113, 0.0508, 0.8121], ["O", 0.9827, 0.9911, 0.9674], ["O", 0.4239, 0.1075, 0.9158], ["O", 0.4793, 0.4617, 0.5754], ["O", 0.082, 0.311, 0.6302], ["O", 0.3977, 0.4987, 0.7951], ["Sc", 0.589, 0.441, 0.6583], ["O", 0.2399, 0.1834, 0.8623], ["Sc", 0.0215, 0.1522, 0.6041], ["Sr", 0.0029, 0.1405, 0.8818], ["O", 0.8291, 0.0284, 0.9201], ["Sc", 0.9015, 0.7353, 0.8245], ["Sc", 0.9919, 0.1519, 0.9456], ["O", 0.9828, 0.4165, 0.6897], ["Sr", 0.3316, 0.8526, 0.6094], ["O", 0.9974, 0.5135, 0.5753], ["Sc", 0.464, 0.6894, 0.7781], ["Sc", 0.8688, 0.3709, 0.8292], ["Sr", 0.4661, 0.2377, 0.5988], ["Sc", 0.1633, 0.5436, 0.7181], ["O", 0.1325, 0.2854, 0.9177], ["O", 0.115, 0.8498, 0.8161], ["O", 0.9881, 0.0009, 0.5736], ["Sr", 0.1528, 0.5173, 0.936], ["O", 0.1092, 0.8973, 0.7574], ["Sr", 0.3756, 0.3454, 0.9361], ["O", 0.8999, 0.672, 0.6924], ["O", 0.6377, 0.4462, 0.6217], ["O", 0.1507, 0.3302, 0.577], ["Sr", 0.8249, 0.8445, 0.6611], ["Sc", 0.8288, 0.5185, 0.9457], ["Sr", 0.0659, 0.6523, 0.6573], ["O", 0.9425, 0.4647, 0.6248], ["O", 0.6733, 0.3505, 0.6818], ["Sc", 0.0108, 0.8596, 0.5973], ["O", 0.1638, 0.3304, 0.9679], ["O", 0.9858, 0.5022, 0.9681], ["Sr", 0.084, 0.6514, 0.7811], ["O", 0.6498, 0.8372, 0.577], ["O", 0.3862, 0.0336, 0.7116], ["O", 0.845, 0.549, 0.8058], ["O", 0.6754, 0.3994, 0.7392], ["Sc", 0.3339, 0.006, 0.9491], ["Sr", 0.4747, 0.9536, 0.6748], ["Sc", 0.187, 0.0162, 0.7904], ["O", 0.0612, 0.0309, 0.6829], ["O", 0.3279, 0.1656, 0.968], ["O", 0.1238, 0.1573, 0.797], ["Sc", 0.8351, 0.4812, 0.7087]]}, "structure_after_r2scan": {"lattice_angstrom": [[9.228, 5.328, 0.0], [-9.228, 5.328, 0.0], [0.0, 0.0, 50.483]], "sites_fractional": [["Si", 0.9991, 0.5021, 0.5432], ["Si", 0.1629, 0.8312, 0.5431], ["Si", 0.9935, 0.995, 0.5414], ["Si", 0.1643, 0.3351, 0.5443], ["Si", 0.33, 0.6641, 0.5447], ["Si", 0.3305, 0.1646, 0.5343], ["Si", 0.494, 0.4929, 0.5441], ["Si", 0.6613, 0.8301, 0.5441], ["Si", 0.5028, 0.0016, 0.5437], ["Si", 0.6735, 0.3341, 0.5428], ["Si", 0.8317, 0.6656, 0.5427], ["Si", 0.8358, 0.1672, 0.5439], ["C", 0.1665, 0.6674, 0.5308], ["C", 0.3325, 0.9977, 0.5306], ["C", 0.1633, 0.1666, 0.5305], ["C", 0.3313, 0.4982, 0.5311], ["C", 0.4967, 0.8321, 0.5312], ["C", 0.501, 0.3308, 0.5302], ["C", 0.6623, 0.6631, 0.5316], ["C", 0.8289, 0.9976, 0.5304], ["C", 0.6686, 0.1661, 0.5307], ["C", 0.8336, 0.5012, 0.5298], ["C", 0.9985, 0.8319, 0.5297], ["C", 0.9996, 0.3341, 0.5309], ["Si", 0.1664, 0.6664, 0.4935], ["Si", 0.3335, 0.9986, 0.4922], ["Si", 0.1654, 0.1672, 0.4922], ["Si", 0.3327, 0.5004, 0.4937], ["Si", 0.4997, 0.8329, 0.4937], ["Si", 0.5011, 0.3337, 0.4922], ["Si", 0.6654, 0.6663, 0.4937], ["Si", 0.8313, 0.9988, 0.4932], ["Si", 0.668, 0.1664, 0.4934], ["Si", 0.834, 0.5002, 0.493], ["Si", 0.999, 0.8319, 0.4928], ["Si", 0.9999, 0.3339, 0.4935], ["C", 0.1667, 0.5, 0.4806], ["C", 0.3333, 0.8333, 0.4806], ["C", 0.1667, 1.0, 0.4806], ["C", 0.3333, 0.3333, 0.4806], ["C", 0.5, 0.6667, 0.4806], ["C", 0.5, 0.1667, 0.4806], ["C", 0.6667, 0.5, 0.4806], ["C", 0.8333, 0.8333, 0.4806], ["C", 0.6667, 1.0, 0.4806], ["C", 0.8333, 0.3333, 0.4806], ["C", 0.0, 0.6667, 0.4806], ["C", 0.0, 0.1667, 0.4806], ["Si", 0.1667, 0.5, 0.4431], ["Si", 0.3333, 0.8333, 0.4431], ["Si", 0.1667, 1.0, 0.4431], ["Si", 0.3333, 0.3333, 0.4431], ["Si", 0.5, 0.6667, 0.4431], ["Si", 0.5, 0.1667, 0.4431], ["Si", 0.6667, 0.5, 0.4431], ["Si", 0.8333, 0.8333, 0.4431], ["Si", 0.6667, 1.0, 0.4431], ["Si", 0.8333, 0.3333, 0.4431], ["Si", 0.0, 0.6667, 0.4431], ["Si", 0.0, 0.1667, 0.4431], ["C", 0.1667, 0.6667, 0.4306], ["C", 0.3333, 0.0, 0.4306], ["C", 0.1667, 0.1667, 0.4306], ["C", 0.3333, 0.5, 0.4306], ["C", 0.5, 0.8333, 0.4306], ["C", 0.5, 0.3333, 0.4306], ["C", 0.6667, 0.6667, 0.4306], ["C", 0.8333, 0.0, 0.4306], ["C", 0.6667, 0.1667, 0.4306], ["C", 0.8333, 0.5, 0.4306], ["C", 0.0, 0.8333, 0.4306], ["C", 0.0, 0.3333, 0.4306], ["Si", 0.1667, 0.6667, 0.3932], ["Si", 0.3333, 0.0, 0.3932], ["Si", 0.1667, 0.1667, 0.3932], ["Si", 0.3333, 0.5, 0.3932], ["Si", 0.5, 0.8333, 0.3932], ["Si", 0.5, 0.3333, 0.3932], ["Si", 0.6667, 0.6667, 0.3932], ["Si", 0.8333, 0.0, 0.3932], ["Si", 0.6667, 0.1667, 0.3932], ["Si", 0.8333, 0.5, 0.3932], ["Si", 0.0, 0.8333, 0.3932], ["Si", 0.0, 0.3333, 0.3932], ["C", 1.0, 0.5, 0.3809], ["C", 0.1667, 0.8333, 0.3809], ["C", 0.0, 0.0, 0.3809], ["C", 0.1667, 0.3333, 0.3809], ["C", 0.3333, 0.6667, 0.3809], ["C", 0.3333, 0.1667, 0.3809], ["C", 0.5, 0.5, 0.3809], ["C", 0.6667, 0.8333, 0.3809], ["C", 0.5, 1.0, 0.3809], ["C", 0.6667, 0.3333, 0.3809], ["C", 0.8333, 0.6667, 0.3809], ["C", 0.8333, 0.1667, 0.3809], ["Si", 1.0, 0.5, 0.3433], ["Si", 0.1667, 0.8333, 0.3433], ["Si", 0.0, 0.0, 0.3433], ["Si", 0.1667, 0.3333, 0.3433], ["Si", 0.3333, 0.6667, 0.3433], ["Si", 0.3333, 0.1667, 0.3433], ["Si", 0.5, 0.5, 0.3433], ["Si", 0.6667, 0.8333, 0.3433], ["Si", 0.5, 1.0, 0.3433], ["Si", 0.6667, 0.3333, 0.3433], ["Si", 0.8333, 0.6667, 0.3433], ["Si", 0.8333, 0.1667, 0.3433], ["C", 0.1667, 0.6667, 0.3308], ["C", 0.3333, 0.0, 0.3308], ["C", 0.1667, 0.1667, 0.3308], ["C", 0.3333, 0.5, 0.3308], ["C", 0.5, 0.8333, 0.3308], ["C", 0.5, 0.3333, 0.3308], ["C", 0.6667, 0.6667, 0.3308], ["C", 0.8333, 0.0, 0.3308], ["C", 0.6667, 0.1667, 0.3308], ["C", 0.8333, 0.5, 0.3308], ["C", 0.0, 0.8333, 0.3308], ["C", 0.0, 0.3333, 0.3308], ["H", 0.1667, 0.6667, 0.3097], ["H", 0.3333, 0.0, 0.3097], ["H", 0.1667, 0.1667, 0.3097], ["H", 0.3333, 0.5, 0.3097], ["H", 0.5, 0.8333, 0.3097], ["H", 0.5, 0.3333, 0.3097], ["H", 0.6667, 0.6667, 0.3097], ["H", 0.8333, 0.0, 0.3097], ["H", 0.6667, 0.1667, 0.3097], ["H", 0.8333, 0.5, 0.3097], ["H", 0.0, 0.8333, 0.3097], ["H", 0.0, 0.3333, 0.3097], ["Si", 0.9999, 0.5004, 0.0003], ["Si", 0.1668, 0.8303, 0.9987], ["Si", 0.001, 0.9953, 0.9999], ["Si", 0.1674, 0.3331, 0.0001], ["Si", 0.3323, 0.6641, 0.9974], ["Si", 0.3328, 0.1666, 0.0002], ["Si", 0.5006, 0.5035, 0.998], ["Si", 0.6676, 0.835, 0.008], ["Si", 0.5048, 0.0024, 0.9998], ["Si", 0.6665, 0.3324, 0.9988], ["Si", 0.8382, 0.6678, 0.0002], ["Si", 0.8375, 0.1711, 0.9998], ["C", 0.1683, 0.6665, 0.012], ["C", 0.3355, 0.9995, 0.0119], ["C", 0.1657, 0.1645, 0.0124], ["C", 0.335, 0.5008, 0.0118], ["C", 0.499, 0.8327, 0.0121], ["C", 0.501, 0.3354, 0.0113], ["C", 0.6691, 0.6677, 0.0123], ["C", 0.8359, 0.0021, 0.0127], ["C", 0.6693, 0.1679, 0.0121], ["C", 0.8317, 0.4989, 0.0125], ["C", 0.0025, 0.8323, 0.0126], ["C", 0.0017, 0.3347, 0.0129], ["Si", 0.1668, 0.6662, 0.0492], ["Si", 0.3335, 0.9999, 0.0494], ["Si", 0.1668, 0.1662, 0.0496], ["Si", 0.333, 0.4997, 0.0491], ["Si", 0.4985, 0.8328, 0.0503], ["Si", 0.4998, 0.3337, 0.0491], ["Si", 0.6668, 0.6659, 0.0505], ["Si", 0.8345, 0.0012, 0.0506], ["Si", 0.6671, 0.1677, 0.0495], ["Si", 0.8332, 0.4996, 0.0496], ["Si", 0.0013, 0.8331, 0.0497], ["Si", 0.0003, 0.3341, 0.0498], ["C", 0.1667, 0.5, 0.0622], ["C", 0.3333, 0.8333, 0.0622], ["C", 0.1667, 1.0, 0.0622], ["C", 0.3333, 0.3333, 0.0622], ["C", 0.5, 0.6667, 0.0622], ["C", 0.5, 0.1667, 0.0622], ["C", 0.6667, 0.5, 0.0622], ["C", 0.8333, 0.8333, 0.0622], ["C", 0.6667, 1.0, 0.0622], ["C", 0.8333, 0.3333, 0.0622], ["C", 0.0, 0.6667, 0.0622], ["C", 0.0, 0.1667, 0.0622], ["Si", 0.1667, 0.5, 0.0998], ["Si", 0.3333, 0.8333, 0.0998], ["Si", 0.1667, 1.0, 0.0998], ["Si", 0.3333, 0.3333, 0.0998], ["Si", 0.5, 0.6667, 0.0998], ["Si", 0.5, 0.1667, 0.0998], ["Si", 0.6667, 0.5, 0.0998], ["Si", 0.8333, 0.8333, 0.0998], ["Si", 0.6667, 1.0, 0.0998], ["Si", 0.8333, 0.3333, 0.0998], ["Si", 0.0, 0.6667, 0.0998], ["Si", 0.0, 0.1667, 0.0998], ["C", 0.1667, 0.6667, 0.1122], ["C", 0.3333, 0.0, 0.1122], ["C", 0.1667, 0.1667, 0.1122], ["C", 0.3333, 0.5, 0.1122], ["C", 0.5, 0.8333, 0.1122], ["C", 0.5, 0.3333, 0.1122], ["C", 0.6667, 0.6667, 0.1122], ["C", 0.8333, 0.0, 0.1122], ["C", 0.6667, 0.1667, 0.1122], ["C", 0.8333, 0.5, 0.1122], ["C", 0.0, 0.8333, 0.1122], ["C", 0.0, 0.3333, 0.1122], ["Si", 0.1667, 0.6667, 0.1496], ["Si", 0.3333, 0.0, 0.1496], ["Si", 0.1667, 0.1667, 0.1496], ["Si", 0.3333, 0.5, 0.1496], ["Si", 0.5, 0.8333, 0.1496], ["Si", 0.5, 0.3333, 0.1496], ["Si", 0.6667, 0.6667, 0.1496], ["Si", 0.8333, 0.0, 0.1496], ["Si", 0.6667, 0.1667, 0.1496], ["Si", 0.8333, 0.5, 0.1496], ["Si", 0.0, 0.8333, 0.1496], ["Si", 0.0, 0.3333, 0.1496], ["C", 1.0, 0.5, 0.162], ["C", 0.1667, 0.8333, 0.162], ["C", 0.0, 0.0, 0.162], ["C", 0.1667, 0.3333, 0.162], ["C", 0.3333, 0.6667, 0.162], ["C", 0.3333, 0.1667, 0.162], ["C", 0.5, 0.5, 0.162], ["C", 0.6667, 0.8333, 0.162], ["C", 0.5, 1.0, 0.162], ["C", 0.6667, 0.3333, 0.162], ["C", 0.8333, 0.6667, 0.162], ["C", 0.8333, 0.1667, 0.162], ["Si", 1.0, 0.5, 0.1995], ["Si", 0.1667, 0.8333, 0.1995], ["Si", 0.0, 0.0, 0.1995], ["Si", 0.1667, 0.3333, 0.1995], ["Si", 0.3333, 0.6667, 0.1995], ["Si", 0.3333, 0.1667, 0.1995], ["Si", 0.5, 0.5, 0.1995], ["Si", 0.6667, 0.8333, 0.1995], ["Si", 0.5, 1.0, 0.1995], ["Si", 0.6667, 0.3333, 0.1995], ["Si", 0.8333, 0.6667, 0.1995], ["Si", 0.8333, 0.1667, 0.1995], ["C", 0.1667, 0.6667, 0.212], ["C", 0.3333, 0.0, 0.212], ["C", 0.1667, 0.1667, 0.212], ["C", 0.3333, 0.5, 0.212], ["C", 0.5, 0.8333, 0.212], ["C", 0.5, 0.3333, 0.212], ["C", 0.6667, 0.6667, 0.212], ["C", 0.8333, 0.0, 0.212], ["C", 0.6667, 0.1667, 0.212], ["C", 0.8333, 0.5, 0.212], ["C", 0.0, 0.8333, 0.212], ["C", 0.0, 0.3333, 0.212], ["H", 0.1667, 0.6667, 0.2332], ["H", 0.3333, 0.0, 0.2332], ["H", 0.1667, 0.1667, 0.2332], ["H", 0.3333, 0.5, 0.2332], ["H", 0.5, 0.8333, 0.2332], ["H", 0.5, 0.3333, 0.2332], ["H", 0.6667, 0.6667, 0.2332], ["H", 0.8333, 0.0, 0.2332], ["H", 0.6667, 0.1667, 0.2332], ["H", 0.8333, 0.5, 0.2332], ["H", 0.0, 0.8333, 0.2332], ["H", 0.0, 0.3333, 0.2332], ["O", 0.3212, 0.6533, 0.5769], ["Sr", 0.4639, 0.239, 0.7116], ["O", 0.8434, 0.163, 0.5764], ["Sr", 0.4995, 0.6267, 0.6072], ["O", 0.3768, 0.2586, 0.6616], ["Sc", 0.1173, 0.4659, 0.6038], ["O", 0.9222, 0.6811, 0.8635], ["O", 0.8913, 0.0728, 0.7533], ["O", 0.8474, 0.1681, 0.9678], ["O", 0.9798, 0.444, 0.7405], ["O", 0.5042, 0.0112, 0.5759], ["O", 0.1524, 0.0516, 0.6159], ["Sr", 0.1313, 0.8568, 0.7071], ["O", 0.245, 0.8953, 0.6559], ["O", 0.1656, 0.8449, 0.5754], ["O", 0.6025, 0.6389, 0.7513], ["Sr", 0.7946, 0.2381, 0.7653], ["Sr", 0.8562, 0.8245, 0.7552], ["O", 0.9462, 0.1888, 0.8452], ["O", 0.7024, 0.9135, 0.6911], ["O", 0.3378, 0.6698, 0.9658], ["Sr", 0.3803, 0.8736, 0.751], ["O", 0.0113, 0.3423, 0.7986], ["O", 0.7029, 0.1325, 0.8097], ["O", 0.8094, 0.7553, 0.8013], ["Sr", 0.1782, 0.8725, 0.86], ["O", 0.4227, 0.9596, 0.8487], ["O", 0.2669, 0.6052, 0.6293], ["Sc", 0.8205, 0.5053, 0.8866], ["O", 0.3885, 0.0286, 0.7873], ["O", 0.8398, 0.0019, 0.622], ["O", 0.9281, 0.7098, 0.626], ["O", 0.6814, 0.3433, 0.5745], ["Sr", 0.1463, 0.2845, 0.7649], ["Sc", 0.2071, 0.057, 0.654], ["Sr", 0.8234, 0.2355, 0.6499], ["O", 0.5104, 0.0034, 0.9673], ["O", 0.5185, 0.5251, 0.9663], ["Sr", 0.9417, 0.1232, 0.7059], ["O", 0.4992, 0.8187, 0.7916], ["Sc", 0.6849, 0.006, 0.5985], ["Sr", 0.6906, 0.1432, 0.9324], ["O", 0.8443, 0.6735, 0.575], ["O", 0.8367, 0.6671, 0.968], ["O", 0.743, 0.3418, 0.861], ["Sr", 0.2593, 0.4282, 0.6638], ["Sr", 0.481, 0.1761, 0.8704], ["O", 0.9171, 0.4566, 0.9153], ["Sr", 0.8525, 0.01, 0.807], ["Sr", 0.7227, 0.7568, 0.9405], ["Sr", 0.2005, 0.2766, 0.8277], ["O", 0.5728, 0.0074, 0.6296], ["O", 0.6711, 0.3297, 0.9661], ["Sr", 0.6221, 0.4498, 0.7786], ["Sr", 0.5335, 0.6736, 0.7067], ["O", 0.2079, 0.3398, 0.7159], ["O", 0.7024, 0.5309, 0.9158], ["Sc", 0.8274, 0.5081, 0.6013], ["O", 0.2864, 0.6006, 0.7534], ["O", 0.2946, 0.6561, 0.694], ["O", 0.1705, 0.8351, 0.9665], ["O", 0.5572, 0.5864, 0.6632], ["Sc", 0.4967, 0.9756, 0.8131], ["O", 0.9832, 0.9832, 0.9679], ["O", 0.435, 0.0988, 0.9165], ["O", 0.4792, 0.4606, 0.5756], ["O", 0.083, 0.2986, 0.6295], ["O", 0.3868, 0.4345, 0.7929], ["Sc", 0.5863, 0.4157, 0.6584], ["O", 0.2266, 0.1183, 0.8601], ["Sc", 0.0257, 0.1423, 0.6033], ["Sr", 0.0101, 0.1059, 0.8835], ["O", 0.8353, 0.0148, 0.9208], ["Sc", 0.8888, 0.6608, 0.8237], ["Sc", 0.0002, 0.1445, 0.9461], ["O", 0.9816, 0.3809, 0.6882], ["Sr", 0.3275, 0.8432, 0.6095], ["O", 0.9969, 0.5083, 0.5753], ["Sc", 0.4519, 0.6263, 0.7762], ["Sc", 0.8551, 0.2999, 0.8297], ["Sr", 0.4572, 0.2374, 0.5967], ["Sc", 0.1579, 0.4953, 0.718], ["O", 0.1475, 0.2684, 0.9174], ["O", 0.1007, 0.7776, 0.8152], ["O", 0.9904, 0.9939, 0.5732], ["Sr", 0.1538, 0.4989, 0.9374], ["O", 0.1129, 0.8388, 0.7563], ["Sr", 0.4051, 0.3383, 0.9346], ["O", 0.9149, 0.6345, 0.6974], ["O", 0.6375, 0.4204, 0.6222], ["O", 0.1523, 0.3241, 0.5766], ["Sr", 0.8171, 0.8289, 0.658], ["Sc", 0.8254, 0.5017, 0.9467], ["Sr", 0.0614, 0.6264, 0.658], ["O", 0.9378, 0.4466, 0.6245], ["O", 0.676, 0.3267, 0.6814], ["Sc", 0.0075, 0.8484, 0.5969], ["O", 0.1603, 0.3247, 0.9682], ["O", 0.9883, 0.4992, 0.9683], ["Sr", 0.0737, 0.5801, 0.7812], ["O", 0.6484, 0.8287, 0.5766], ["O", 0.393, 0.9998, 0.7127], ["O", 0.8332, 0.4738, 0.8053], ["O", 0.6738, 0.3496, 0.7397], ["Sc", 0.3414, 0.9989, 0.9499], ["Sr", 0.4705, 0.916, 0.6747], ["Sc", 0.1758, 0.9486, 0.7902], ["O", 0.0525, 0.0009, 0.6812], ["O", 0.3309, 0.1597, 0.9677], ["O", 0.1073, 0.0867, 0.7952], ["Sc", 0.8372, 0.436, 0.71]]}, "definitions": "The barrier for holes is the channel's valence edge less the insulator's, and that for electrons is the insulator's conduction edge less the channel's. By our own rule, the glass's valence edge passes over one filled level for every 20 anions, which in oxides usually puts it 0.2 to 0.7 eV under the highest, and with nitrogen can put it further. Its conduction edge passes over up to as many empty levels that are spread over fewer than ten atoms.", "run_times": ["r²SCAN and HSE06 on the channel's crystal (8 atoms): 8 s on 16 vCPUs (Intel Xeon).", "melt, quench and vibrations of the glass with PET-MAD, 6 runs (99 atoms): 781 to 2,694 s each on 4 vCPUs (AMD EPYC, Intel Xeon).", "r²SCAN relaxation of the glass in the DFT code, 6 runs (99 atoms): 149 to 707 s each on 16 vCPUs (AMD EPYC, Intel Xeon).", "levels of the glass in the DFT code, once with HSE06 and twice with dielectric-dependent PBE0, 6 runs (99 atoms): 249 to 1,090 s each on 16 vCPUs (AMD EPYC, Intel Xeon).", "melt and quench of the insulator on the channel with PET-MAD, 10 runs (279 atoms): 1,026 to 2,203 s each on 16 vCPUs (AMD EPYC).", "r²SCAN relaxation of the stack in the DFT code, 10 runs (375 atoms): 272 to 489 s each on 16 vCPUs (AMD EPYC, Intel Xeon)."]}